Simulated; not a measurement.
{"formula": "MnGeTe3", "space_group": "R-3", "property": "band gap", "method": {"name": "HSE06, without phonons or spin–orbit coupling", "program": "dft", "known_error": "In our tests HSE06 and r²SCAN disagreed on which magnets are half-metals, as on Co₂MnSi and Co₂FeSi, and we have no test of one spin's gap against measurement."}, "notes": ["HSE06 exaggerates a metal's splitting of the spins, and can make a half-metal of one that really has no such gap, or no moments.", "The calculation keeps the crystal's symmetry, so it could miss a gap that needs orbitals or charges to order, or atoms to pair.", "The remaining notes are on the crystal's structure and ground state.", "r²SCAN+rVV10 can give a metal moments that are too large, or that the real one lacks, and can choose the wrong order."], "caution": "The crystal's structure or ground state is in some doubt; see the notes after the results.", "structure": {"cell": {"a": 6.923, "c": 20.536}, "sites": [["Mn", "6c", 0, 0, 0.1652], ["Ge", "6c", 0, 0, 0.4416], ["Te", "18f", 0.0039, 0.3659, 0.413]], "relaxed_in": "r²SCAN+rVV10", "starting_structure": "a calculated one, made by putting other elements into a structure from the Materials Project or the Crystallography Open Database and relaxing it with the learned potential PET-OMat"}, "values": {"band_gap_eV": 0.0, "gap_of_one_spin_eV": 1.38}, "ground_state": {"method": "r²SCAN+rVV10", "program": "dft", "energy_above_hull_meV_per_atom": 7, "band_gap_eV": 0.0, "band_gap_with_spin_orbit_eV": 0.0, "magnetic_order": "ferromagnetic"}, "notes_on_the_results": {"notes": ["It is a half-metal in HSE06: the minority spin has a gap of 1.38 eV, with the Fermi level about 0.5 eV above the gap's lower edge.", "In r²SCAN+rVV10 it is a half-metal too.", "The remaining notes are on the crystal's structure and ground state.", "The Mn ions lie on a symmetry axis and, by a rough count from the net moment, may have their d level partly filled. Uniform strains that split it led to no clearly lower state, but no run started from a Jahn–Teller distortion that alternates from ion to ion. So r²SCAN+rVV10 could have missed a gap that needs such a distortion, or an order of the orbitals or charges."]}, "run_times": {"this_property": ["HSE06 single point with band energies (10 atoms, 4×4×4 k-mesh, bands at 11 k-points, spin-polarised): 5.0 min on 16 vCPUs (AMD EPYC).", "HSE06 single point with band energies (10 atoms, 4×4×4 k-mesh, bands at 11 k-points, spin-polarised): 2.8 min on 32 vCPUs (AMD EPYC).", "PBEsol+U single point, 2 runs (10 atoms, 16 k-points, spin-polarised): 6 to 7 s each on 4 vCPUs (Intel Xeon 6975P-C).", "PBEsol+U search for the lowest filling of the orbitals (10 atoms, 16 k-points, spin-polarised, light settings): 7 s on 4 vCPUs (Intel Xeon Platinum 8488C).", "Together these used 2.9 vCPU-hours."]}}